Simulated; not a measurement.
{"formula": "BiSiSe3", "space_group": "R-3", "property": "relaxed structure and formation energy", "method": {"name": "r²SCAN+rVV10", "program": "dft", "known_error": "On layered crystals in our tests, it missed measured formation enthalpies by 0.08 eV per atom and volumes by 1.9% on average. Its competing phases and elements may have used any of our builds. Put on one zero, their energies agreed within 0.13 meV per atom in nine of ten, but about one magnetic run in fifty ended in another state."}, "notes": ["A learned potential took the relaxation's first steps, and DFT finished it. No distortion of lower symmetry was looked for, except any that an order of spins or orbitals brings, so the crystal may be unstable against one.", "The values with spin–orbit coupling rest on a further run, with no atom moved. All the others leave it out. In our tests on four compounds of Pb, formation energies lay 0.12 eV per atom below measured enthalpies on average without the coupling, and 0.03 below with it.", "The hull is built from a list of measured and predicted phases of these elements, in the same method. Most of those were relaxed by a learned potential and then loosely by DFT, which in a few left the potential's cell as it was.", "Without spin–orbit coupling, which lowers free atoms of Tl, Pb, Bi and Po, the cohesive energy is too high.", "The formation energy is relative to rhombohedral Bi, diamond Si and trigonal Se.", "Our list of phases has no other structure of this formula, so none was compared.", "Its two gaps alone don't show whether spin–orbit coupling has inverted the bands.", "Without spin–orbit coupling, the gap in r²SCAN+rVV10 of a compound of Pb, Bi or Po can be far wider than the real one, as it is in PbTe and Bi₂Te₃.", "With spin–orbit coupling a gap in r²SCAN+rVV10 is usually too narrow, unless the bands are inverted, so it needn't be nearer the real one than the gap without."], "structure": {"cell": {"a": 6.797, "c": 20.546}, "sites": [["Bi", "6c", 0, 0, 0.1671], ["Si", "6c", 0, 0, 0.4442], ["Se", "18f", 0.0018, 0.3207, 0.5908]], "relaxed_in": "r²SCAN+rVV10", "before_relaxation": {"source": "a guess, made by putting other elements into another crystal's structure, and relaxing or resizing it with learned potentials", "space_group": "R-3", "cell": {"a": 6.797, "c": 21.736}, "sites": [["Bi", "6c", 0, 0, 0.1675], ["Si", "6c", 0, 0, 0.4469], ["Se", "18f", 0.0029, 0.3209, 0.5865]]}}, "values": {"formation_energy_eV_per_atom": -0.477, "energy_above_hull_meV_per_atom": 0, "cohesive_energy_eV_per_atom": 3.57, "band_gap_eV": 1.04, "gap_is_direct": true, "least_direct_gap_eV": 1.04, "density_g_per_cm3": 5.75, "volume_Å3_per_atom": 27.4, "magnetic_order": "none", "formation_energy_with_spin_orbit_eV_per_atom": -0.423, "band_gap_with_spin_orbit_eV": 0.52, "least_direct_gap_with_spin_orbit_eV": 0.52, "dimensions_of_bonding": 2, "is_polar": false, "nearest_neighbours_Å": {"Si–Se": 2.29, "Bi–Se": 2.97}, "neighbours": {"Bi": "6 Se at 2.97 Å [BiSe₆ octahedron, angles 84 to 97°]", "Si": "3 Se at 2.29 Å and 1 Si at 2.29 Å [SiSe₃, with angles of 111°]", "Se": "1 Si at 2.29 Å and 2 Bi at 2.97 Å"}, "shortest_distances_of_other_pairs_Å": {"Bi–Bi": 3.92}, "lowest_mixture_of_other_formulas": [{"formula": "SiSe2", "space_group": "P2_1/c", "share_of_atoms": 0.6, "formation_energy_eV_per_atom": -0.504, "structure_is_by_analogy": true}, {"formula": "Bi2Se3", "space_group": "R-3m", "share_of_atoms": 0.333, "formation_energy_eV_per_atom": -0.439, "structure_is_from": "the Materials Project"}, {"formula": "Bi", "share_of_atoms": 0.067}], "energy_above_that_mixture_meV_per_atom": -29}, "notes_on_the_results": {"notes": ["Through its 6 Se, Bi shares edges with 3 Bi, and corners with 6 Si. Through its 3 Se, Si shares corners with 6 Bi.", "The strongest bonds, judged by their lengths, form layers, and the shortest contact between those is Se–Se at 3.81 Å.", "The SiSe₂ in the mixture lies 15 meV per atom below a measured form, which is in space group Ibam (COD 2107125).", "The relaxed crystal is itself among the listed phases, one built by analogy with a form of BiSiTe₃.", "No moments survive from a start with parallel spins.", "The band gap is direct, at the zone-boundary point k = (0, 0, 1.5). Here k is in the reciprocal axes of the conventional cell."]}, "run_times": {"relaxation_and_ground_state": ["The learned potential PET-MAD, first guess at the structure, which DFT may not use (10 atoms): 21 s on 4 vCPUs (Intel Xeon).", "r²SCAN+rVV10 single point, 2 runs (10 atoms): 7 s (25 k-points) and 13 s (50 k-points, spin-polarised) on 4 vCPUs (AMD EPYC).", "r²SCAN+rVV10 relaxation, 2 runs (10 atoms): 8 s (196 k-points, 2 steps) and 10 s (50 k-points, 7 steps) on 16 vCPUs (AMD EPYC).", "r²SCAN+rVV10 single point with band energies, 2 runs (10 atoms, 50 k-points): 9 s (bands at 3 k-points) and 14 s (bands at 36 k-points) on 4 vCPUs (AMD EPYC).", "r²SCAN+rVV10+SOC single point with band energies, 2 runs (10 atoms, 25 k-points): 8 s (bands at 8 k-points) and 8 s (with a search for the band edges over many further k-points) on 16 vCPUs (AMD EPYC).", "Together these used 13 vCPU-minutes."]}}